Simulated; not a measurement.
{"material": "amorphous In₉₁Si₉ oxide", "nominal_atomic_percent": {"In": 35.76, "O": 60.71, "Si": 3.54}, "how_its_cells_were_made": "The learned potential PET-MAD-S 1.6 cooled 6 melts of about 100 atoms (starting temperature 3300 to 3500 K) at 73 to 220 K/ps, with its pressure corrected to DFT's, to 45% of their starting temperature, and then to 300 K in a few ps. VASP, in r²SCAN+rVV10 without spin, then relaxed each glass's atoms and volume at 0 K. Springs kept the hot anions from pairing. So fast a quench leaves more disorder than a real glass has, and the composition may really crystallise or unmix.", "cell": "Number 5 of 6. One cell's values scatter about the glass's.", "atoms_in_the_cell": {"In": 36, "O": 62, "Si": 4}, "structure": {"method": "A learned potential's quench, last relaxed in r²SCAN+rVV10 by our DFT code.", "cubic_cell_side_angstrom": 11.043, "positions_angstrom": {"In": [[2.77, 9.72, 8.67], [8.1, 5.03, 5.05], [3.76, 1.59, 3.27], [5.37, 7.39, 10.58], [8.61, 6.95, 9.51], [3.32, 0.51, 6.08], [8.49, 1.31, 6.58], [5.45, 4.19, 3.0], [2.99, 9.23, 4.05], [10.27, 2.87, 2.18], [7.83, 1.3, 0.66], [0.09, 10.51, 3.19], [2.16, 2.45, 8.5], [5.39, 8.17, 7.51], [5.78, 7.4, 2.62], [3.97, 6.25, 5.01], [8.11, 5.22, 1.32], [2.99, 6.08, 8.86], [2.17, 8.21, 0.81], [10.78, 5.1, 7.47], [0.28, 5.6, 0.19], [5.34, 1.27, 8.87], [4.99, 3.61, 10.84], [8.57, 8.74, 1.03], [10.8, 10.59, 10.56], [6.12, 9.84, 4.93], [2.38, 4.85, 2.38], [0.67, 2.99, 5.28], [10.02, 2.7, 9.67], [4.85, 4.02, 6.97], [2.05, 1.9, 0.71], [7.87, 10.17, 9.14], [10.88, 6.13, 3.79], [4.95, 10.66, 0.53], [9.15, 8.43, 6.53], [0.29, 10.8, 6.55]], "O": [[7.28, 8.95, 3.21], [9.07, 3.1, 0.48], [3.38, 0.48, 1.57], [8.41, 1.61, 2.68], [10.96, 7.5, 5.46], [9.5, 6.79, 7.72], [9.47, 10.35, 7.41], [8.37, 7.21, 4.97], [1.47, 10.48, 4.87], [1.17, 8.93, 7.31], [0.98, 3.78, 1.1], [4.52, 10.55, 9.56], [6.93, 5.64, 3.37], [7.03, 0.55, 7.92], [7.04, 8.98, 6.56], [5.87, 2.07, 3.29], [7.32, 0.48, 4.91], [1.39, 4.67, 4.19], [7.09, 10.26, 0.38], [4.64, 4.28, 4.94], [2.42, 7.58, 5.24], [7.01, 4.78, 6.9], [0.65, 1.41, 2.43], [5.99, 3.37, 8.78], [4.37, 10.86, 4.29], [10.12, 4.73, 5.52], [1.11, 6.49, 2.02], [1.62, 9.72, 10.45], [1.91, 0.47, 7.72], [3.1, 4.23, 8.05], [4.43, 5.57, 10.43], [3.69, 3.29, 1.93], [9.34, 8.96, 10.06], [0.53, 3.08, 7.36], [1.76, 6.77, 10.42], [6.43, 4.07, 1.18], [1.67, 9.23, 2.5], [3.93, 7.96, 9.08], [4.87, 8.17, 4.34], [0.69, 1.53, 10.14], [7.82, 2.91, 4.97], [3.41, 2.36, 10.18], [4.12, 5.99, 2.84], [10.35, 1.34, 5.52], [9.54, 9.58, 4.49], [4.08, 9.72, 6.82], [1.46, 6.32, 7.32], [4.59, 6.3, 7.0], [4.28, 1.94, 7.22], [9.45, 6.47, 0.3], [9.52, 7.63, 2.67], [10.83, 4.6, 9.48], [9.1, 0.75, 10.02], [4.4, 8.55, 1.09], [2.55, 2.06, 4.87], [8.63, 3.03, 8.05], [7.72, 5.09, 9.56], [6.98, 7.18, 0.92], [9.99, 10.29, 1.43], [9.55, 4.7, 2.84], [6.81, 8.14, 9.18], [5.9, 1.58, 10.97]], "Si": [[7.35, 1.77, 3.92], [1.25, 7.61, 6.37], [7.41, 4.11, 8.34], [8.69, 8.35, 3.84]]}}, "density": {"method": "The volume that VASP's r²SCAN+rVV10 gave after the learned potential's quench.", "known_error": "It was 4% from the measured density (root mean square) in 45 oxide glasses and dense films.", "g_per_cm3": 6.46}, "thermal_conductivity": {"method": "Calculated by the harmonic theory of Allen and Feldman, in r²SCAN+rVV10 without spin, by our plane-wave PAW DFT code. That relaxed the cell's atoms again at its volume, to 0.003 eV/Å, and found its force constants by perturbation theory, at 500 eV and Γ. They were interpolated to 4×4×4 wavevectors, with the long-ranged forces of the Born charges. A mode's diffusivity sums its couplings to the others by the heat flux, and we gave that sum's delta function a Gaussian's standard deviation of 0.98 meV, which is four spacings of the lower half of the modes. The modes have Bose–Einstein statistics, and the structure is frozen at every temperature. Anharmonicity, the long free paths of sound waves, any electrons' heat and a film's interfaces are left out.", "known_error": "It usually reads low, and it failed its check on films. For about 55 bulk oxide glasses at room temperature, it gave a median 0.8 of the measured value, and 0.65 to 1.1 for eight in ten. About a quarter of those were measured as diffusivities, which we multiplied by our own heat capacities. For 19 oxide and nitride films the median was 0.8 too, but that range was 0.5 to 1.6, and it predicted the changes between one laboratory's films no better than assuming none. In–Zn and In–Ga–Zn oxides read 0.45 to 0.75, and no oxide of Hf or Zr could be checked. Other temperatures are nearly unchecked, and the cold values can be much lower still, as Si₃N₄'s was at 100 K.", "at_300_k_w_per_m_k": 0.752, "along_x_y_and_z_at_300_k_w_per_m_k": [0.721, 0.807, 0.729], "by_temperature_w_per_m_k": {"100 K": 0.441, "150 K": 0.568, "200 K": 0.654, "250 K": 0.712, "300 K": 0.752, "400 K": 0.8, "500 K": 0.826, "600 K": 0.841}}, "dielectric_response": {"method": "Perturbation theory in r²SCAN+rVV10 by our DFT code, on a shifted 2×2×2 mesh, with the ions' part from the harmonic modes at Γ. One soft mode can dominate that part in a cell.", "known_error": "These weren't themselves checked against measurements. In 356 oxide cells both constants were a median 2% above those of a method in VASP, whose static constant erred by about 25% against measured oxides. That one was 1.6 to 1.8 times too high for five of nine films with much La or Zr, and only 0.4 to 0.6 of the four highest measured constants, those of Nb₂O₅, SrTa₂O₆, LaLuO₃ and a bismuth borate.", "electronic_dielectric_constant": 4.26, "static_dielectric_constant": 15.3, "mean_born_charges_e": {"In": 3.26, "O": -2.1, "Si": 3.19}}, "notes_on_the_results": {"remarks": ["1 of the 6 melts showed Bragg peaks at first, and ended amorphous only when cooled again, faster."]}, "run_times": ["r²SCAN+rVV10 relaxation, perturbation theory with a field and Allen–Feldman sums in our DFT code (102 atoms): 614 s on 16 vCPUs (AMD EPYC)."]}